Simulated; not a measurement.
{"formula": "KNiCoCl6", "space_group": "P312", "property": "effective masses", "method": {"name": "r²SCAN+U+rVV10 without spin–orbit coupling or phonons, as the bare bands' conductivity masses, averaged over each edge's carriers at 300 K", "program": "The DFT code and BoltzTraP2 26.3.1"}, "notes": ["A carrier's mass is the harmonic mean over directions.", "The distance to the next band is the least at one k-point, among the states within 0.1 eV of the edge.", "A density-of-states mass is that of one band with both spins which would hold as many carriers.", "The moments are held in their order, which a real crystal may have lost at 300 K. Another order, even of nearly the same energy, can halve or double a heavy mass.", "These masses can depend strongly on the U, and with the same U two codes differed by a quarter in one of our tests. Real carriers in such a crystal may hop as small polarons, which are left out.", "Coordinates of k are in the reciprocal axes of the conventional cell.", "The remaining notes are on the crystal's structure and ground state.", "In our tests on five chlorides and bromides, the gap in r²SCAN with a U was up to 1.5 eV too narrow.", "r²SCAN+U+rVV10 can choose the wrong magnetic order, or give one to a crystal that really has none."], "caution": "Some of these results are doubtful; see the notes after them.", "values": {"electron_mass_mₑ": 15, "electron_masses_by_direction_mₑ": {"in the ab plane": 16, "along c": 14}, "electron_density_of_states_mass_mₑ": 19, "effective_density_of_conduction_states_at_300_K_per_cm3": 2e+21, "conduction_bottom_at": "L", "distance_to_the_next_conduction_band_of_its_spin_eV": 0.02, "distance_to_the_conduction_bottom_of_the_other_spin_eV": 0.0, "hole_mass_mₑ": 6.8, "hole_masses_by_direction_mₑ": {"in the ab plane": 4.8, "along c": 37}, "hole_density_of_states_mass_mₑ": 8.7, "effective_density_of_valence_states_at_300_K_per_cm3": 6.4e+20, "valence_top_at": "near k = (0, 0, 0.25)", "distance_to_the_next_valence_band_of_its_spin_eV": 0.0, "distance_to_the_valence_top_of_the_other_spin_eV": 0.26}, "structure": {"cell": {"a": 6.047, "c": 6.899}, "sites": [["K", "1a", 0, 0, 0], ["Ni", "1d", "1/3", "2/3", 0.5], ["Co", "1f", "2/3", "1/3", 0.5], ["Cl", "6l", 0.3721, 0.0151, 0.6905]], "relaxed_in": "r²SCAN+U+rVV10 (U = 2.4 eV on Ni and 2.3 eV on Co)", "starting_structure": "a calculated one from the Alexandria database"}, "ground_state": {"method": "r²SCAN+U+rVV10", "program": "dft", "energy_above_hull_meV_per_atom": 76, "magnetic_order": "ferromagnetic", "kind_of_order_is_decided_in_this_method": false}, "notes_on_the_results": {"notes": ["The remaining notes are on the crystal's structure and ground state.", "The magnetic order is undecided, since the lowest states are too close to rank with confidence."], "on_the_method": {"known_error": "We have no test on magnets or on bands as narrow as its electrons' and holes', whose masses depend strongly on the functional and the U, and whose real carriers often hop as small polarons."}}, "run_times": {"this_property": ["r²SCAN+U+rVV10 single point with band energies, 4 runs (9 atoms, 192 k-points, spin-polarised): from 23 s (bands at 52 k-points) to 75 s (bands at 320 k-points) on 16 vCPUs (Intel Xeon), summing to 3.2 min.", "BoltzTraP2, band interpolation and Boltzmann transport (9 atoms, 12 bands, 309 irreducible k-points): 8 s on 4 vCPUs (AMD EPYC).", "Together these used 52 vCPU-minutes."]}}